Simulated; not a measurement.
{"what": "The passage of one Ni atom through monolayer GaSe with one Se vacancy in the upper face.", "series": ["Metals through monolayer GaSe with one Se vacancy in the upper face (the metal changes)", "Ni through openings in monolayer GaSe (the opening changes)", "Ni through sheets with one chalcogen vacancy in the upper face (the sheet changes)"], "method": "Plane-wave PAW DFT in our DFT code, with a smooth cutoff about 480 eV, Gaussian smearing of 0.01 eV, a dipole correction and a search for lower electronic states at each minimum and top. Structures, and every value that names no other method, are from r²SCAN+rVV10 on Γ alone, at its own lattice constant. The values of HSE06+rVV10, rev-vdW-DF2, RPBE are single points at those structures, and not their own minima or saddles. HSE06's rVV10 has our DFT code's own fitted damping. RPBE has no dispersion. Each value under energies includes the change that r²SCAN+rVV10 gave on a Γ-centred 3×3 k-mesh. The periodic cell is neutral, with one guest, and the sheet free-standing, with no substrate, metal film or field. Energies are static, with no zero-point or thermal terms, and with collinear spin and no spin–orbit coupling.", "search": "The learned potential PET-MAD-S 1.6 proposed the structures: it dropped the atom on up to ten spots of each face (or of one, where they're alike) and put it at 16 random places in the sheet, all within 2.8 Å of the defect's middle, and relaxed 5 ways through, of which 1 had its minima relaxed in DFT. The minima and tops given here were then relaxed in r²SCAN+rVV10, with every atom free and the cell fixed, the tops by a climbing elastic band. The atom was also dropped into the widest channel in r²SCAN+rVV10 itself. The path is the lowest over all those hops, which may be joined through copies by symmetry. Hops that looked far lower than the highest weren't climbed. No path was tried on which the atom stays behind in place of one of the sheet's, so a lower route may exist.", "lab_check": "The barriers are unchecked, as we found no measured one for a metal's passage through a known opening. Against related measurements, mostly on supported sheets or bulk crystals, r²SCAN+rVV10 missed two of our marks. Taking a top under the free atom's energy plus 0.3 eV as passable, it gave 4 of 5 reported outcomes (3 of them inferred with DFT's help), but not the only one that was blocked, Au at bilayer silica. For K on graphene it gave a binding 46% (0.46 eV) stronger, and a height just over 7% lower, than those on graphite, against marks of 25% and 7%. It met our marks on 6 bond lengths in graphene's holes (1.2% off on average; 4 are EXAFS fits of N-doped carbon powders) and on adatoms' sites and magnetism (5 of 6 right, but not Co's site).", "known_errors": "The search can miss a lower path or minimum. A second one, with other random starts and twice the effort, moved 5 of 58 random cases' barriers by over 0.1 eV: one down by 0.4 eV (53%), and four up by 8 to 14%. Another learned potential led DFT to a barrier over 0.1 eV lower in 2 of 27 (by 4 to 5%), and to such a deeper minimum in 1 of 28 (by 7% of its binding). Cells about twice as large moved 10 barriers by 0.05 eV on average (1.5% of their mean, but 45% of the smallest), and their binding energies by up to 7%, though the cases that depend most on the k-mesh weren't among them. In 4 cases VASP, on the same structures, differed by up to 0.02 eV in the barrier (at most 8%) and up to 0.13 eV in the binding energy (29% of that one).", "definitions": "A minimum counts if the guest has pulled none of the sheet's atoms from its place and lies within 3.6 Å of the defect's axis, or else only where no other was found. A landing is the lowest such one that an atom dropped from that side relaxed into, which can lie within the sheet, or at which the proposed paths stopped at over 2.9 Å from the middle on that side, if the way from there has the same top. A barrier is the path's top over that landing, so it leaves out the energy to get away again afterwards. The binding energy is the free atom's and the empty sheet's, less that of the deepest minimum that counts, which needn't lie on the path. A height is over the sheet's middle plane, as that lies about the atom. The solid metal is fcc Ni. An atom is out of its place if it has lost over half of its bonds or, except at a landing, if the guest has taken its site. Such exchanges weren't searched for, and can lie much deeper.", "empty_sheet": {"cell": "Ga32Se31", "unstrained_lattice_constant_A": 3.751, "faces_are_alike": false, "widest_straight_channel_radius_to_the_nuclei_A": 2.03, "cell_moment_muB": {"r²SCAN+rVV10": 0.0, "HSE06+rVV10": 0.0, "rev-vdW-DF2": 0.0, "RPBE": 0.0}, "highest_filled_and_lowest_empty_level_from_the_upper_vacuum_eV": {"r²SCAN+rVV10": [-5.81, -3.96], "HSE06+rVV10": [-6.02, -3.8]}, "about": "This is the lowest form that was found from starts near the plain cut. One whose atoms have hopped to other sites could be lower.", "largest_move_as_the_opening_relaxed_A": 0.32}, "free_atom_moment_muB": {"r²SCAN+rVV10": 2.0, "HSE06+rVV10": 2.0, "rev-vdW-DF2": 2.0, "RPBE": 2.0}, "outcome": "A trap lies on the path, out of which the atom has to climb about 2.5 eV in r²SCAN+rVV10, more than the barrier from above. On the way from below the atom meets a trap, out of which it has to climb about 1.9 eV in r²SCAN+rVV10, more than the barrier from that side.", "energies": {"barrier_from_above_eV": {"r²SCAN+rVV10": 1.45, "HSE06+rVV10": 1.36, "rev-vdW-DF2": 1.26, "RPBE": 1.3}, "barrier_from_below_eV": {"r²SCAN+rVV10": 0.24, "HSE06+rVV10": 0.27, "rev-vdW-DF2": 0.2, "RPBE": 0.21}, "binding_energy_eV": {"r²SCAN+rVV10": 5.43, "HSE06+rVV10": 4.51, "rev-vdW-DF2": 5.39, "RPBE": 4.69}, "top_over_the_free_atom_eV": {"r²SCAN+rVV10": -2.89, "HSE06+rVV10": -2.04, "rev-vdW-DF2": -3.14, "RPBE": -2.36}, "top_over_the_deepest_minimum_eV": {"r²SCAN+rVV10": 2.55, "HSE06+rVV10": 2.47, "rev-vdW-DF2": 2.25, "RPBE": 2.33}, "deepest_minimum_over_the_solid_metal_eV": {"r²SCAN+rVV10": -0.58}, "top_over_the_solid_metal_eV": {"r²SCAN+rVV10": 1.96}}, "agreement": {"barrier_from_above": "The 4 functionals span 0.19 eV (13% of r²SCAN+rVV10's value), and agree on the sign.", "binding_energy": "The 4 functionals span 0.92 eV (17% of r²SCAN+rVV10's value), and agree on the sign.", "top_over_the_free_atom": "The 4 functionals span 1.10 eV (38% of r²SCAN+rVV10's value), and agree on the sign."}, "landing_from_above": {"height_A": 2.45, "nearest_neighbours_A": {"Ga": [2.32, 2.32, 2.32]}, "guest_hirshfeld_moment_muB": 0.0, "guest_bader_charge_e": -0.24, "largest_move_of_a_sheet_atom_A": 0.13, "cell_moment_muB": {"r²SCAN+rVV10": 0.0, "HSE06+rVV10": 0.0, "rev-vdW-DF2": 0.0, "RPBE": 0.0}, "highest_filled_and_lowest_empty_level_from_the_upper_vacuum_eV": {"r²SCAN+rVV10": [-5.92, -3.88], "HSE06+rVV10": [-6.21, -3.66]}}, "landing_from_below": {"height_A": -1.94, "nearest_neighbours_A": {"Ga": [2.34, 2.34, 2.35], "Se": [2.35, 2.35, 2.38]}, "guest_hirshfeld_moment_muB": 0.0, "guest_bader_charge_e": 0.04, "largest_move_of_a_sheet_atom_A": 0.21, "cell_moment_muB": {"r²SCAN+rVV10": 0.0, "HSE06+rVV10": 0.0, "rev-vdW-DF2": 0.0, "RPBE": 0.0}, "highest_filled_and_lowest_empty_level_from_the_upper_vacuum_eV": {"r²SCAN+rVV10": [-5.61, -4.08], "HSE06+rVV10": [-5.99, -3.93]}}, "deepest_minimum": {"height_A": 0.53, "nearest_neighbours_A": {"Ga": [2.24, 2.24, 2.24, 2.43, 2.43, 2.43]}, "guest_hirshfeld_moment_muB": 0.0, "guest_bader_charge_e": -0.53, "largest_move_of_a_sheet_atom_A": 0.6, "cell_moment_muB": {"r²SCAN+rVV10": 0.0, "HSE06+rVV10": 0.0, "rev-vdW-DF2": 0.0, "RPBE": 0.0}, "highest_filled_and_lowest_empty_level_from_the_upper_vacuum_eV": {"r²SCAN+rVV10": [-5.76, -3.47], "HSE06+rVV10": [-6.05, -3.37]}}, "top_of_the_path": {"height_A": -1.1, "nearest_neighbours_A": {"Ga": [2.21, 2.37, 2.38, 2.55], "Se": [2.5, 2.52]}, "guest_hirshfeld_moment_muB": 0.0, "guest_bader_charge_e": 0.01, "largest_move_of_a_sheet_atom_A": 0.48, "cell_moment_muB": {"r²SCAN+rVV10": 0.0, "HSE06+rVV10": 0.0, "rev-vdW-DF2": 0.0, "RPBE": 0.0}, "highest_filled_and_lowest_empty_level_from_the_upper_vacuum_eV": {"r²SCAN+rVV10": [-5.52, -4.33], "HSE06+rVV10": [-5.89, -4.15]}, "energy_of_bending_the_sheet_alone_eV": 0.93}, "path": {"about": "From above to below, in r²SCAN+rVV10, without the finer mesh. Energies count from the landing from above, and the images' include the smearing's entropy.", "steps": [{"minimum_eV": 0.0, "height_A": 2.45, "nearest_neighbours_A": {"Ga": [2.32, 2.32, 2.32]}}, {"hop": "climbed", "top_eV": 0.89, "images_height_A": [2.45, 2.01, 1.37, 0.6, 0.31, 0.53], "images_eV": [0.0, 0.26, 0.89, -0.32, -0.82, -0.98], "images_cell_moment_muB": [0, 0, 0, 0, 0, 0]}, {"minimum_eV": -0.98, "height_A": 0.53, "nearest_neighbours_A": {"Ga": [2.24, 2.24, 2.24, 2.43, 2.43, 2.43]}}, {"hop": "climbed", "top_eV": 1.55, "images_height_A": [0.53, 0.48, 0.54, 0.33, -0.22, -0.46, -1.1, -1.93], "images_eV": [-0.98, -0.41, 0.91, 0.87, 1.22, 1.29, 1.55, 1.26], "images_cell_moment_muB": [0, 0, 0, 0, 0, 0, 0, 0]}, {"minimum_eV": 1.26, "height_A": -1.94, "nearest_neighbours_A": {"Ga": [2.34, 2.34, 2.35], "Se": [2.35, 2.35, 2.38]}}], "crosses_this_far_from_the_axis_A": 2.3}, "structures": {"about": "Cartesian positions in Å, from r²SCAN+rVV10, of the guest and of 24 of the sheet's atoms about its way.", "cell": [[15.003, 0.0, 0.0], [-7.501, 12.993, 0.0], [0.0, 0.0, 19.0]], "empty": ["Ga -1.61 0.93 1.16", "Ga -1.81 1.04 -1.29", "Se 0.00 0.00 -2.59", "Se -1.82 3.13 2.33", "Se -1.87 3.25 -2.37", "Ga 0.00 -1.85 1.16", "Ga 0.00 -2.09 -1.29", "Se 1.80 -3.14 2.33", "Se 1.88 -3.25 -2.37", "Ga 1.61 0.93 1.16", "Ga 1.81 1.04 -1.29", "Se 3.62 0.01 2.33", "Se 3.75 -0.01 -2.37", "Ga 0.00 4.33 1.22", "Ga 0.00 4.34 -1.21", "Se 1.82 3.13 2.33", "Se 1.87 3.25 -2.37", "Ga 3.75 -2.16 1.22", "Ga 3.76 -2.17 -1.21", "Ga 5.58 1.08 1.24", "Se -3.62 0.01 2.33", "Se -3.75 -0.01 -2.37", "Se -1.80 -3.14 2.33", "Se -1.88 -3.25 -2.37"], "landing_from_above": ["Ni 0.00 0.00 2.36", "Ga -1.72 0.99 1.16", "Ga -1.84 1.06 -1.28", "Se 0.00 0.00 -2.51", "Se -1.84 3.18 2.36", "Se -1.88 3.26 -2.38", "Ga 0.00 -1.99 1.16", "Ga 0.00 -2.13 -1.28", "Se 1.84 -3.19 2.36", "Se 1.89 -3.25 -2.38", "Ga 1.72 1.00 1.15", "Ga 1.84 1.06 -1.28", "Se 3.68 0.00 2.36", "Se 3.76 -0.01 -2.38", "Ga 0.00 4.33 1.22", "Ga 0.00 4.34 -1.21", "Se 1.84 3.18 2.36", "Se 1.88 3.26 -2.38", "Ga 3.75 -2.16 1.22", "Ga 3.75 -2.17 -1.22", "Ga 5.60 1.08 1.23", "Se -3.68 0.00 2.36", "Se -3.76 -0.01 -2.38", "Se -1.84 -3.19 2.36", "Se -1.89 -3.25 -2.38"], "landing_from_below": ["Ni 1.88 -1.09 -2.03", "Ga -1.53 0.87 1.18", "Ga -1.79 1.03 -1.26", "Se -0.08 0.05 -2.73", "Se -1.79 3.10 2.33", "Se -1.87 3.24 -2.34", "Ga -0.08 -1.88 1.16", "Ga -0.09 -2.12 -1.31", "Se 1.78 -3.11 2.30", "Se 1.87 -3.38 -2.54", "Ga 1.63 1.02 1.15", "Ga 1.79 1.14 -1.32", "Se 3.59 0.01 2.30", "Se 3.86 0.07 -2.54", "Ga 0.01 4.33 1.23", "Ga 0.00 4.35 -1.20", "Se 1.84 3.18 2.38", "Se 1.87 3.30 -2.40", "Ga 3.75 -2.16 1.19", "Ga 3.80 -2.20 -1.25", "Ga 5.58 1.09 1.26", "Se -3.59 0.00 2.33", "Se -3.75 0.00 -2.34", "Se -1.84 -3.17 2.38", "Se -1.92 -3.27 -2.40"], "deepest_minimum": ["Ni 0.00 0.00 0.16", "Ga -1.67 0.96 1.30", "Ga -1.58 0.91 -1.46", "Se 0.00 0.00 -3.19", "Se -1.86 3.18 2.35", "Se -1.86 3.22 -2.33", "Ga 0.00 -1.93 1.30", "Ga 0.00 -1.82 -1.46", "Se 1.83 -3.20 2.35", "Se 1.86 -3.22 -2.33", "Ga 1.67 0.96 1.30", "Ga 1.58 0.91 -1.46", "Se 3.68 0.02 2.35", "Se 3.72 0.00 -2.33", "Ga 0.00 4.32 1.22", "Ga 0.00 4.33 -1.20", "Se 1.86 3.18 2.35", "Se 1.86 3.22 -2.33", "Ga 3.74 -2.16 1.22", "Ga 3.75 -2.16 -1.20", "Ga 5.61 1.10 1.24", "Se -3.68 0.02 2.35", "Se -3.72 0.00 -2.33", "Se -1.83 -3.20 2.35", "Se -1.86 -3.22 -2.33"], "top_of_the_path": ["Ni 1.90 -0.88 -1.18", "Ga -1.59 0.79 1.14", "Ga -1.80 1.05 -1.31", "Se -0.09 0.02 -2.76", "Se -1.79 3.04 2.30", "Se -1.91 3.27 -2.40", "Ga -0.16 -1.67 1.26", "Ga -0.18 -2.03 -1.17", "Se 1.74 -3.07 2.34", "Se 1.88 -3.14 -2.24", "Ga 1.78 0.60 0.89", "Ga 1.80 1.27 -1.72", "Se 3.70 0.00 2.40", "Se 3.85 -0.01 -2.52", "Ga 0.00 4.24 1.16", "Ga -0.08 4.40 -1.25", "Se 1.85 2.93 2.05", "Se 1.88 3.46 -2.49", "Ga 3.81 -2.20 1.38", "Ga 3.89 -2.17 -1.05", "Ga 5.59 1.06 1.22", "Se -3.65 -0.02 2.31", "Se -3.77 -0.01 -2.34", "Se -1.87 -3.20 2.45", "Se -1.90 -3.24 -2.38"]}, "run_times": ["relaxation with r²SCAN+rVV10 in our DFT code (4 atoms): 10 s on 8 vCPUs (AMD EPYC).", "starting structures, relaxed by the learned potential PET-MAD-S 1.6 (63 atoms): 33 s on 4 vCPUs (AMD EPYC).", "r²SCAN+rVV10 relaxations in our DFT code, with searches for lower electronic states, 24 runs (63 to 64 atoms): 45 to 492 s each on 16 vCPUs (AMD EPYC, Intel Xeon).", "a search for resting places and paths, by the learned potential PET-MAD-S 1.6 (64 atoms): 929 s on 8 vCPUs (AMD EPYC).", "r²SCAN+rVV10 climbing elastic band in our DFT code, with a search for lower electronic states at its top, 2 runs (64 atoms): 396 to 652 s each on 16 vCPUs (AMD EPYC, Intel Xeon).", "single points in our DFT code, with searches for lower electronic states, by r²SCAN+rVV10, rev-vdW-DF2, RPBE, 6 runs (1 to 64 atoms): 107 to 601 s each on 16 vCPUs (AMD EPYC).", "HSE06+rVV10 single point in our DFT code, started from r²SCAN+rVV10's, with searches for lower electronic states, 6 runs (1 to 64 atoms): 23 to 42 s each on one H200.", "single points in our DFT code, with searches for lower electronic states, by r²SCAN+rVV10 (63 atoms): 53 s on 16 vCPUs (AMD EPYC).", "r²SCAN+rVV10 relaxation of the solid metal in our DFT code (1 atoms): 8 s on 8 vCPUs (AMD EPYC)."]}